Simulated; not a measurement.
{"material": "amorphous Hf₀.₉Er₀.₁O₁.₉₅ on 4H-SiC", "family": "amorphous insulators on GaN and silicon carbide", "design": {"channel": "4H-SiC", "host": "Hf", "guest": "Er", "share": 0.1, "nitrogen": 0}, "what": "one periodic stack of amorphous Hf₀.₉Er₀.₁O₁.₉₅ and 4H-SiC(0001), with two interfaces", "formula": "Er4Hf31C120H24O80Si120", "method": "Quenched from the melt with the learned potential PET-MAD, and partly relaxed in r²SCAN (our DFT code) with the channel's inner planes held. The barriers use this stack's line-up, HSE06 edges for the channel, and dielectric-dependent PBE0 edges for the vibrating glass. The channel is two mirrored halves, whose backs are capped with hydrogen and face each other across a gap.", "check_against_measurements": {"summary": "Barriers for holes were compared with 18 photoemission values from three groups, mostly of simple oxides on GaN. A change of insulator within one group's values was 0.63 eV off, against 1.03 eV for predicting no change, but among the metal oxides alone it was hardly better than predicting no change. Barriers for electrons failed the same check (1.6 eV off, no better than no change), and oxynitrides, the interface's own dipole and the other properties are unchecked.", "properties": {"barrier for holes": {"bar": "missed, with an error in a change of 0.63 eV, where 0.5 was allowed and predicting no change gives 1.03", "least_change_taken_as_resolved": "0.65 eV"}}, "failed": {"barrier for electrons": "an error in a change of 1.63 eV, against a bar of 0.50 and 1.60 for predicting no change"}}, "known_limit": "Against 12 measured cases on GaN and SiC, ten of this method's conduction edges were within about 0.8 eV, as often high as low. MgO's was about 3 eV too low, and that of an oxide of Al and Ti 1.5 eV too high. So a change in the barrier for electrons between insulators was no better than predicting none. Where our DFT code holds a lanthanide's 4f shell in the core, it uses pslibrary's PAW files with an added f projector. That projector was set by agreement with VASP, so a repeat in VASP isn't wholly independent.", "caveats": ["The learned potential treated Er as Y. DFT has Er with its 4f shell in the core, so the edges leave out any 4f levels.", "By our own rule, a cell is partly crystallised if its cations' strongest Bragg peak is over half a perfect crystal's. Glassy ones have 0.15 to 0.4 of it, and some lie between.", "The hybrid's gaps of these glasses can miss those of real films by about 2 eV either way. Silica's is 9.9 eV against a measured 8.9 (Afanas'ev and Stesmans, 2000), and MgO's barriers on GaN are 2.3 eV for holes and 0.1 for electrons, against a measured 1.2 and 2.8 (Supardan and colleagues, 2019)."], "against_photoemission": "This very pair wasn't compared. In the check's HfO₂ on 4H-SiC, the insulator's conduction edge over the channel's valence edge is 0.23 eV above one group's measured value, and the barrier for holes is 0.57 eV above one group's measured value. This design may miss by another amount.", "quench_ps": 13.8, "partly_crystallised": false, "strongest_bragg_peak_of_the_cations": 0.315, "barriers_ev": {"electrons": 0.479, "holes": 2.467}, "r2scan_gap_at_one_k_point_ev": 2.484, "largest_force_left_ev_angstrom": 0.071, "structure_from_learned_potential": {"lattice_angstrom": [[9.228, 5.328, 0.0], [-9.228, 5.328, 0.0], [0.0, 0.0, 44.708]], "sites_fractional": [["Si", 0.9963, 0.4989, 0.6122], ["Si", 0.1648, 0.8296, 0.6147], ["Si", 0.9987, 1.0, 0.6131], ["Si", 0.1636, 0.3322, 0.6114], ["Si", 0.3289, 0.663, 0.615], ["Si", 0.3279, 0.1646, 0.6155], ["Si", 0.5006, 0.4989, 0.6144], ["Si", 0.6612, 0.824, 0.6129], ["Si", 0.5023, 0.9976, 0.6165], ["Si", 0.6673, 0.3359, 0.6132], ["Si", 0.8318, 0.6669, 0.6119], ["Si", 0.832, 0.1649, 0.6122], ["C", 0.1652, 0.6641, 0.5994], ["C", 0.3335, 0.999, 0.6018], ["C", 0.1656, 0.166, 0.5983], ["C", 0.3342, 0.5001, 0.6], ["C", 0.4956, 0.8295, 0.6001], ["C", 0.4977, 0.3311, 0.6007], ["C", 0.6638, 0.6617, 0.598], ["C", 0.8291, 0.9962, 0.5993], ["C", 0.6651, 0.1669, 0.5999], ["C", 0.8317, 0.4997, 0.5982], ["C", 0.0004, 0.8332, 0.5995], ["C", 0.9971, 0.3325, 0.5984], ["Si", 0.1669, 0.6666, 0.557], ["Si", 0.3335, 0.9999, 0.5581], ["Si", 0.1668, 0.1664, 0.5566], ["Si", 0.3343, 0.5008, 0.5572], ["Si", 0.4985, 0.8326, 0.5575], ["Si", 0.4993, 0.3328, 0.5574], ["Si", 0.6657, 0.6655, 0.5564], ["Si", 0.8324, 0.9992, 0.5569], ["Si", 0.6658, 0.1664, 0.5572], ["Si", 0.8329, 0.4998, 0.5564], ["Si", 0.0005, 0.8336, 0.557], ["Si", 0.9993, 0.3331, 0.5563], ["C", 0.1667, 0.5, 0.5427], ["C", 0.3333, 0.8333, 0.5427], ["C", 0.1667, 1.0, 0.5427], ["C", 0.3333, 0.3333, 0.5427], ["C", 0.5, 0.6667, 0.5427], ["C", 0.5, 0.1667, 0.5427], ["C", 0.6667, 0.5, 0.5427], ["C", 0.8333, 0.8333, 0.5427], ["C", 0.6667, 1.0, 0.5427], ["C", 0.8333, 0.3333, 0.5427], ["C", 0.0, 0.6667, 0.5427], ["C", 0.0, 0.1667, 0.5427], ["Si", 0.1667, 0.5, 0.5003], ["Si", 0.3333, 0.8333, 0.5003], ["Si", 0.1667, 1.0, 0.5003], ["Si", 0.3333, 0.3333, 0.5003], ["Si", 0.5, 0.6667, 0.5003], ["Si", 0.5, 0.1667, 0.5003], ["Si", 0.6667, 0.5, 0.5003], ["Si", 0.8333, 0.8333, 0.5003], ["Si", 0.6667, 1.0, 0.5003], ["Si", 0.8333, 0.3333, 0.5003], ["Si", 0.0, 0.6667, 0.5003], ["Si", 0.0, 0.1667, 0.5003], ["C", 0.1667, 0.6667, 0.4862], ["C", 0.3333, 0.0, 0.4862], ["C", 0.1667, 0.1667, 0.4862], ["C", 0.3333, 0.5, 0.4862], ["C", 0.5, 0.8333, 0.4862], ["C", 0.5, 0.3333, 0.4862], ["C", 0.6667, 0.6667, 0.4862], ["C", 0.8333, 0.0, 0.4862], ["C", 0.6667, 0.1667, 0.4862], ["C", 0.8333, 0.5, 0.4862], ["C", 0.0, 0.8333, 0.4862], ["C", 0.0, 0.3333, 0.4862], ["Si", 0.1667, 0.6667, 0.444], ["Si", 0.3333, 0.0, 0.444], ["Si", 0.1667, 0.1667, 0.444], ["Si", 0.3333, 0.5, 0.444], ["Si", 0.5, 0.8333, 0.444], ["Si", 0.5, 0.3333, 0.444], ["Si", 0.6667, 0.6667, 0.444], ["Si", 0.8333, 0.0, 0.444], ["Si", 0.6667, 0.1667, 0.444], ["Si", 0.8333, 0.5, 0.444], ["Si", 0.0, 0.8333, 0.444], ["Si", 0.0, 0.3333, 0.444], ["C", 1.0, 0.5, 0.43], ["C", 0.1667, 0.8333, 0.43], ["C", 0.0, 0.0, 0.43], ["C", 0.1667, 0.3333, 0.43], ["C", 0.3333, 0.6667, 0.43], ["C", 0.3333, 0.1667, 0.43], ["C", 0.5, 0.5, 0.43], ["C", 0.6667, 0.8333, 0.43], ["C", 0.5, 1.0, 0.43], ["C", 0.6667, 0.3333, 0.43], ["C", 0.8333, 0.6667, 0.43], ["C", 0.8333, 0.1667, 0.43], ["Si", 1.0, 0.5, 0.3877], ["Si", 0.1667, 0.8333, 0.3877], ["Si", 0.0, 0.0, 0.3877], ["Si", 0.1667, 0.3333, 0.3877], ["Si", 0.3333, 0.6667, 0.3877], ["Si", 0.3333, 0.1667, 0.3877], ["Si", 0.5, 0.5, 0.3877], ["Si", 0.6667, 0.8333, 0.3877], ["Si", 0.5, 1.0, 0.3877], ["Si", 0.6667, 0.3333, 0.3877], ["Si", 0.8333, 0.6667, 0.3877], ["Si", 0.8333, 0.1667, 0.3877], ["C", 0.1667, 0.6667, 0.3736], ["C", 0.3333, 0.0, 0.3736], ["C", 0.1667, 0.1667, 0.3736], ["C", 0.3333, 0.5, 0.3736], ["C", 0.5, 0.8333, 0.3736], ["C", 0.5, 0.3333, 0.3736], ["C", 0.6667, 0.6667, 0.3736], ["C", 0.8333, 0.0, 0.3736], ["C", 0.6667, 0.1667, 0.3736], ["C", 0.8333, 0.5, 0.3736], ["C", 0.0, 0.8333, 0.3736], ["C", 0.0, 0.3333, 0.3736], ["H", 0.1667, 0.6667, 0.3496], ["H", 0.3333, 0.0, 0.3496], ["H", 0.1667, 0.1667, 0.3496], ["H", 0.3333, 0.5, 0.3496], ["H", 0.5, 0.8333, 0.3496], ["H", 0.5, 0.3333, 0.3496], ["H", 0.6667, 0.6667, 0.3496], ["H", 0.8333, 0.0, 0.3496], ["H", 0.6667, 0.1667, 0.3496], ["H", 0.8333, 0.5, 0.3496], ["H", 0.0, 0.8333, 0.3496], ["H", 0.0, 0.3333, 0.3496], ["Si", 0.0022, 0.5024, 0.9995], ["Si", 0.1673, 0.8342, 0.9992], ["Si", 0.006, 0.0065, 0.9991], ["Si", 0.1689, 0.3372, 0.9985], ["Si", 0.335, 0.6676, 0.9988], ["Si", 0.3372, 0.1705, 0.9988], ["Si", 0.5007, 0.5047, 0.0014], ["Si", 0.6709, 0.8368, 0.0005], ["Si", 0.5048, 0.0032, 0.9995], ["Si", 0.6717, 0.3363, 0.001], ["Si", 0.834, 0.6724, 0.0009], ["Si", 0.8372, 0.1675, 0.001], ["C", 0.1694, 0.6695, 0.0133], ["C", 0.3355, 0.0024, 0.0127], ["C", 0.1717, 0.1717, 0.0131], ["C", 0.3328, 0.5015, 0.014], ["C", 0.5016, 0.835, 0.0133], ["C", 0.5026, 0.3356, 0.0136], ["C", 0.6673, 0.6692, 0.015], ["C", 0.8385, 0.0025, 0.0144], ["C", 0.6707, 0.1692, 0.0144], ["C", 0.8359, 0.5046, 0.014], ["C", 0.0032, 0.8382, 0.0137], ["C", 0.0029, 0.3357, 0.0137], ["Si", 0.1673, 0.6673, 0.0558], ["Si", 0.3334, 0.0003, 0.0557], ["Si", 0.1676, 0.1677, 0.0558], ["Si", 0.3326, 0.5, 0.0562], ["Si", 0.4999, 0.8334, 0.0559], ["Si", 0.5, 0.3333, 0.0562], ["Si", 0.6667, 0.6671, 0.0567], ["Si", 0.8345, 0.0004, 0.0564], ["Si", 0.6674, 0.167, 0.0565], ["Si", 0.8339, 0.5008, 0.0563], ["Si", 0.0007, 0.8345, 0.0561], ["Si", 0.0008, 0.3339, 0.0561], ["C", 0.1667, 0.5, 0.0703], ["C", 0.3333, 0.8333, 0.0703], ["C", 0.1667, 1.0, 0.0703], ["C", 0.3333, 0.3333, 0.0703], ["C", 0.5, 0.6667, 0.0703], ["C", 0.5, 0.1667, 0.0703], ["C", 0.6667, 0.5, 0.0703], ["C", 0.8333, 0.8333, 0.0703], ["C", 0.6667, 1.0, 0.0703], ["C", 0.8333, 0.3333, 0.0703], ["C", 0.0, 0.6667, 0.0703], ["C", 0.0, 0.1667, 0.0703], ["Si", 0.1667, 0.5, 0.1126], ["Si", 0.3333, 0.8333, 0.1126], ["Si", 0.1667, 1.0, 0.1126], ["Si", 0.3333, 0.3333, 0.1126], ["Si", 0.5, 0.6667, 0.1126], ["Si", 0.5, 0.1667, 0.1126], ["Si", 0.6667, 0.5, 0.1126], ["Si", 0.8333, 0.8333, 0.1126], ["Si", 0.6667, 1.0, 0.1126], ["Si", 0.8333, 0.3333, 0.1126], ["Si", 0.0, 0.6667, 0.1126], ["Si", 0.0, 0.1667, 0.1126], ["C", 0.1667, 0.6667, 0.1267], ["C", 0.3333, 0.0, 0.1267], ["C", 0.1667, 0.1667, 0.1267], ["C", 0.3333, 0.5, 0.1267], ["C", 0.5, 0.8333, 0.1267], ["C", 0.5, 0.3333, 0.1267], ["C", 0.6667, 0.6667, 0.1267], ["C", 0.8333, 0.0, 0.1267], ["C", 0.6667, 0.1667, 0.1267], ["C", 0.8333, 0.5, 0.1267], ["C", 0.0, 0.8333, 0.1267], ["C", 0.0, 0.3333, 0.1267], ["Si", 0.1667, 0.6667, 0.169], ["Si", 0.3333, 0.0, 0.169], ["Si", 0.1667, 0.1667, 0.169], ["Si", 0.3333, 0.5, 0.169], ["Si", 0.5, 0.8333, 0.169], ["Si", 0.5, 0.3333, 0.169], ["Si", 0.6667, 0.6667, 0.169], ["Si", 0.8333, 0.0, 0.169], ["Si", 0.6667, 0.1667, 0.169], ["Si", 0.8333, 0.5, 0.169], ["Si", 0.0, 0.8333, 0.169], ["Si", 0.0, 0.3333, 0.169], ["C", 1.0, 0.5, 0.1829], ["C", 0.1667, 0.8333, 0.1829], ["C", 0.0, 0.0, 0.1829], ["C", 0.1667, 0.3333, 0.1829], ["C", 0.3333, 0.6667, 0.1829], ["C", 0.3333, 0.1667, 0.1829], ["C", 0.5, 0.5, 0.1829], ["C", 0.6667, 0.8333, 0.1829], ["C", 0.5, 1.0, 0.1829], ["C", 0.6667, 0.3333, 0.1829], ["C", 0.8333, 0.6667, 0.1829], ["C", 0.8333, 0.1667, 0.1829], ["Si", 1.0, 0.5, 0.2253], ["Si", 0.1667, 0.8333, 0.2253], ["Si", 0.0, 0.0, 0.2253], ["Si", 0.1667, 0.3333, 0.2253], ["Si", 0.3333, 0.6667, 0.2253], ["Si", 0.3333, 0.1667, 0.2253], ["Si", 0.5, 0.5, 0.2253], ["Si", 0.6667, 0.8333, 0.2253], ["Si", 0.5, 1.0, 0.2253], ["Si", 0.6667, 0.3333, 0.2253], ["Si", 0.8333, 0.6667, 0.2253], ["Si", 0.8333, 0.1667, 0.2253], ["C", 0.1667, 0.6667, 0.2394], ["C", 0.3333, 0.0, 0.2394], ["C", 0.1667, 0.1667, 0.2394], ["C", 0.3333, 0.5, 0.2394], ["C", 0.5, 0.8333, 0.2394], ["C", 0.5, 0.3333, 0.2394], ["C", 0.6667, 0.6667, 0.2394], ["C", 0.8333, 0.0, 0.2394], ["C", 0.6667, 0.1667, 0.2394], ["C", 0.8333, 0.5, 0.2394], ["C", 0.0, 0.8333, 0.2394], ["C", 0.0, 0.3333, 0.2394], ["H", 0.1667, 0.6667, 0.2633], ["H", 0.3333, 0.0, 0.2633], ["H", 0.1667, 0.1667, 0.2633], ["H", 0.3333, 0.5, 0.2633], ["H", 0.5, 0.8333, 0.2633], ["H", 0.5, 0.3333, 0.2633], ["H", 0.6667, 0.6667, 0.2633], ["H", 0.8333, 0.0, 0.2633], ["H", 0.6667, 0.1667, 0.2633], ["H", 0.8333, 0.5, 0.2633], ["H", 0.0, 0.8333, 0.2633], ["H", 0.0, 0.3333, 0.2633], ["O", 0.9855, 0.4956, 0.6492], ["O", 0.4941, 0.6206, 0.8528], ["Hf", 0.9597, 0.0563, 0.7456], ["O", 0.6045, 0.0317, 0.899], ["Hf", 0.2139, 0.7858, 0.8707], ["O", 0.7379, 0.1507, 0.7083], ["O", 0.1937, 0.4915, 0.7879], ["Hf", 0.114, 0.2779, 0.8032], ["O", 0.6842, 0.3581, 0.6511], ["O", 0.8831, 0.2736, 0.9137], ["Hf", 0.6727, 0.1528, 0.935], ["O", 0.2094, 0.8155, 0.7172], ["O", 0.413, 0.4181, 0.905], ["O", 0.1562, 0.3335, 0.6478], ["Hf", 0.4075, 0.6028, 0.8087], ["O", 0.9315, 0.6487, 0.6993], ["O", 0.7684, 0.7492, 0.88], ["O", 0.1038, 0.2641, 0.7558], ["O", 0.659, 0.4854, 0.8366], ["Er", 0.4556, 0.2946, 0.8103], ["Hf", 0.011, 0.7465, 0.7398], ["O", 0.4234, 0.925, 0.8528], ["O", 0.5547, 0.555, 0.7891], ["O", 0.3197, 0.7062, 0.8975], ["Hf", 0.1078, 0.9725, 0.8081], ["O", 0.219, 0.6599, 0.8371], ["Hf", 0.5271, 0.3728, 0.9375], ["O", 0.8554, 0.986, 0.913], ["O", 0.7961, 0.9785, 0.8526], ["Hf", 0.7075, 0.5312, 0.6801], ["O", 0.1586, 0.8366, 0.9621], ["O", 0.3112, 0.6452, 0.653], ["O", 0.4375, 0.6751, 0.7626], ["O", 0.1476, 0.3792, 0.8969], ["Hf", 0.3812, 0.8105, 0.7375], ["O", 0.558, 0.1721, 0.8271], ["Hf", 0.6093, 0.5486, 0.8737], ["O", 0.0825, 0.8675, 0.8517], ["O", 0.053, 0.5882, 0.7541], ["Hf", 0.2494, 0.2835, 0.8718], ["O", 0.5084, 0.5019, 0.6522], ["O", 0.1332, 0.1251, 0.9053], ["O", 0.0229, 0.0253, 0.962], ["Hf", 0.4704, 0.9735, 0.8029], ["O", 0.3427, 0.1753, 0.9606], ["Er", 0.6834, 0.9652, 0.6782], ["O", 0.5382, 0.7945, 0.7119], ["O", 0.9746, 0.0882, 0.7029], ["Hf", 0.1225, 0.6564, 0.6809], ["O", 0.8384, 0.1602, 0.9639], ["Hf", 0.3437, 0.5736, 0.9237], ["O", 0.0004, 0.4257, 0.7008], ["Hf", 0.0947, 0.433, 0.7388], ["O", 0.9058, 0.5134, 0.8143], ["O", 0.8202, 0.6602, 0.6481], ["O", 0.2723, 0.3709, 0.7011], ["Hf", 0.1517, 0.1852, 0.6739], ["O", 0.9938, 0.8354, 0.9142], ["O", 0.0257, 0.5885, 0.887], ["Er", 0.5689, 0.8394, 0.8738], ["O", 0.8252, 0.7891, 0.8161], ["O", 0.4966, 0.5043, 0.9647], ["Hf", 0.69, 0.238, 0.7442], ["O", 0.6601, 0.3443, 0.7819], ["O", 0.7923, 0.6553, 0.7541], ["O", 0.416, 0.2546, 0.8619], ["O", 0.1597, 0.8056, 0.651], ["O", 0.0271, 0.7635, 0.7898], ["Hf", 0.0053, 0.1897, 0.9322], ["Hf", 0.7753, 0.2918, 0.8165], ["O", 0.7525, 0.8987, 0.7585], ["O", 0.2919, 0.3965, 0.831], ["O", 0.0053, 0.0151, 0.649], ["O", 0.9785, 0.3141, 0.8328], ["O", 0.7033, 0.5397, 0.9167], ["O", 0.0636, 0.9523, 0.7509], ["O", 0.5855, 0.5817, 0.7072], ["Hf", 0.9669, 0.3861, 0.8753], ["O", 0.9984, 0.5046, 0.9635], ["Er", 0.944, 0.6127, 0.9316], ["O", 0.5141, 0.0275, 0.7547], ["Hf", 0.7622, 0.7803, 0.9308], ["O", 0.3001, 0.9775, 0.8988], ["O", 0.3095, 0.17, 0.6519], ["Hf", 0.1863, 0.9935, 0.9326], ["O", 0.7045, 0.3729, 0.7093], ["O", 0.6514, 0.801, 0.6487], ["O", 0.8319, 0.1702, 0.6495], ["O", 0.3074, 0.014, 0.8084], ["Hf", 0.6187, 0.6934, 0.746], ["Hf", 0.1132, 0.6322, 0.7988], ["O", 0.5369, 0.8215, 0.8153], ["O", 0.7565, 0.2937, 0.863], ["Hf", 0.5128, 0.1284, 0.8726], ["Hf", 0.7813, 0.6012, 0.7991], ["O", 0.6701, 0.3319, 0.9637], ["O", 0.0967, 0.1184, 0.8463], ["O", 0.2609, 0.611, 0.7123], ["O", 0.9648, 0.064, 0.7949], ["O", 0.3318, 0.6542, 0.9624], ["O", 0.8834, 0.3038, 0.7607], ["O", 0.1609, 0.3339, 0.9611], ["O", 0.5225, 0.0179, 0.9634], ["O", 0.8323, 0.6853, 0.9643], ["Hf", 0.8207, 0.3129, 0.6776], ["Hf", 0.954, 0.9423, 0.8745], ["O", 0.7052, 0.0905, 0.7997], ["O", 0.5558, 0.6998, 0.914], ["O", 0.2376, 0.1901, 0.7938], ["O", 0.527, 0.9972, 0.6524], ["Hf", 0.3994, 0.5621, 0.6846], ["Hf", 0.7604, 0.9349, 0.8092], ["O", 0.5621, 0.2371, 0.9126], ["O", 0.6861, 0.8398, 0.9647], ["O", 0.3052, 0.7967, 0.7806]]}, "structure_after_r2scan": {"lattice_angstrom": [[9.228, 5.328, 0.0], [-9.228, 5.328, 0.0], [0.0, 0.0, 44.708]], "sites_fractional": [["Si", 0.9956, 0.4985, 0.6119], ["Si", 0.1639, 0.829, 0.6144], ["Si", 0.9988, 0.0009, 0.6133], ["Si", 0.1629, 0.3318, 0.6114], ["Si", 0.3291, 0.6631, 0.6141], ["Si", 0.3276, 0.1651, 0.6154], ["Si", 0.4994, 0.4986, 0.6142], ["Si", 0.6616, 0.8249, 0.6128], ["Si", 0.4991, 0.9972, 0.6152], ["Si", 0.6666, 0.3352, 0.6129], ["Si", 0.8306, 0.6663, 0.612], ["Si", 0.8301, 0.1637, 0.6121], ["C", 0.1645, 0.6639, 0.5992], ["C", 0.3314, 0.9988, 0.6014], ["C", 0.1652, 0.1662, 0.5983], ["C", 0.3331, 0.4993, 0.5997], ["C", 0.4957, 0.8298, 0.5997], ["C", 0.4973, 0.331, 0.6007], ["C", 0.6633, 0.6622, 0.5981], ["C", 0.8292, 0.9963, 0.5993], ["C", 0.6639, 0.1665, 0.5996], ["C", 0.8312, 0.4997, 0.5982], ["C", 0.9994, 0.8332, 0.5998], ["C", 0.9961, 0.3317, 0.5985], ["Si", 0.1667, 0.6664, 0.5569], ["Si", 0.3329, 0.9999, 0.5579], ["Si", 0.1667, 0.1663, 0.5566], ["Si", 0.3341, 0.5004, 0.557], ["Si", 0.4987, 0.8325, 0.5573], ["Si", 0.4993, 0.3328, 0.5574], ["Si", 0.6656, 0.6655, 0.5565], ["Si", 0.8325, 0.9992, 0.5569], ["Si", 0.6657, 0.1665, 0.557], ["Si", 0.8328, 0.4998, 0.5564], ["Si", 0.0002, 0.8336, 0.5571], ["Si", 0.999, 0.3329, 0.5564], ["C", 0.1667, 0.5, 0.5427], ["C", 0.3333, 0.8333, 0.5427], ["C", 0.1667, 1.0, 0.5427], ["C", 0.3333, 0.3333, 0.5427], ["C", 0.5, 0.6667, 0.5427], ["C", 0.5, 0.1667, 0.5427], ["C", 0.6667, 0.5, 0.5427], ["C", 0.8333, 0.8333, 0.5427], ["C", 0.6667, 1.0, 0.5427], ["C", 0.8333, 0.3333, 0.5427], ["C", 0.0, 0.6667, 0.5427], ["C", 0.0, 0.1667, 0.5427], ["Si", 0.1667, 0.5, 0.5003], ["Si", 0.3333, 0.8333, 0.5003], ["Si", 0.1667, 1.0, 0.5003], ["Si", 0.3333, 0.3333, 0.5003], ["Si", 0.5, 0.6667, 0.5003], ["Si", 0.5, 0.1667, 0.5003], ["Si", 0.6667, 0.5, 0.5003], ["Si", 0.8333, 0.8333, 0.5003], ["Si", 0.6667, 1.0, 0.5003], ["Si", 0.8333, 0.3333, 0.5003], ["Si", 0.0, 0.6667, 0.5003], ["Si", 0.0, 0.1667, 0.5003], ["C", 0.1667, 0.6667, 0.4862], ["C", 0.3333, 0.0, 0.4862], ["C", 0.1667, 0.1667, 0.4862], ["C", 0.3333, 0.5, 0.4862], ["C", 0.5, 0.8333, 0.4862], ["C", 0.5, 0.3333, 0.4862], ["C", 0.6667, 0.6667, 0.4862], ["C", 0.8333, 0.0, 0.4862], ["C", 0.6667, 0.1667, 0.4862], ["C", 0.8333, 0.5, 0.4862], ["C", 0.0, 0.8333, 0.4862], ["C", 0.0, 0.3333, 0.4862], ["Si", 0.1667, 0.6667, 0.444], ["Si", 0.3333, 0.0, 0.444], ["Si", 0.1667, 0.1667, 0.444], ["Si", 0.3333, 0.5, 0.444], ["Si", 0.5, 0.8333, 0.444], ["Si", 0.5, 0.3333, 0.444], ["Si", 0.6667, 0.6667, 0.444], ["Si", 0.8333, 0.0, 0.444], ["Si", 0.6667, 0.1667, 0.444], ["Si", 0.8333, 0.5, 0.444], ["Si", 0.0, 0.8333, 0.444], ["Si", 0.0, 0.3333, 0.444], ["C", 1.0, 0.5, 0.43], ["C", 0.1667, 0.8333, 0.43], ["C", 0.0, 0.0, 0.43], ["C", 0.1667, 0.3333, 0.43], ["C", 0.3333, 0.6667, 0.43], ["C", 0.3333, 0.1667, 0.43], ["C", 0.5, 0.5, 0.43], ["C", 0.6667, 0.8333, 0.43], ["C", 0.5, 1.0, 0.43], ["C", 0.6667, 0.3333, 0.43], ["C", 0.8333, 0.6667, 0.43], ["C", 0.8333, 0.1667, 0.43], ["Si", 1.0, 0.5, 0.3877], ["Si", 0.1667, 0.8333, 0.3877], ["Si", 0.0, 0.0, 0.3877], ["Si", 0.1667, 0.3333, 0.3877], ["Si", 0.3333, 0.6667, 0.3877], ["Si", 0.3333, 0.1667, 0.3877], ["Si", 0.5, 0.5, 0.3877], ["Si", 0.6667, 0.8333, 0.3877], ["Si", 0.5, 1.0, 0.3877], ["Si", 0.6667, 0.3333, 0.3877], ["Si", 0.8333, 0.6667, 0.3877], ["Si", 0.8333, 0.1667, 0.3877], ["C", 0.1667, 0.6667, 0.3736], ["C", 0.3333, 0.0, 0.3736], ["C", 0.1667, 0.1667, 0.3736], ["C", 0.3333, 0.5, 0.3736], ["C", 0.5, 0.8333, 0.3736], ["C", 0.5, 0.3333, 0.3736], ["C", 0.6667, 0.6667, 0.3736], ["C", 0.8333, 0.0, 0.3736], ["C", 0.6667, 0.1667, 0.3736], ["C", 0.8333, 0.5, 0.3736], ["C", 0.0, 0.8333, 0.3736], ["C", 0.0, 0.3333, 0.3736], ["H", 0.1667, 0.6667, 0.3496], ["H", 0.3333, 0.0, 0.3496], ["H", 0.1667, 0.1667, 0.3496], ["H", 0.3333, 0.5, 0.3496], ["H", 0.5, 0.8333, 0.3496], ["H", 0.5, 0.3333, 0.3496], ["H", 0.6667, 0.6667, 0.3496], ["H", 0.8333, 0.0, 0.3496], ["H", 0.6667, 0.1667, 0.3496], ["H", 0.8333, 0.5, 0.3496], ["H", 0.0, 0.8333, 0.3496], ["H", 0.0, 0.3333, 0.3496], ["Si", 0.0014, 0.5009, 0.9992], ["Si", 0.1663, 0.8317, 0.9993], ["Si", 0.005, 0.0042, 0.9992], ["Si", 0.1681, 0.3355, 0.9985], ["Si", 0.3346, 0.6664, 0.9988], ["Si", 0.3358, 0.1681, 0.9987], ["Si", 0.4997, 0.5035, 0.0009], ["Si", 0.67, 0.8352, 0.0003], ["Si", 0.5038, 0.0011, 0.9994], ["Si", 0.6715, 0.3348, 0.0008], ["Si", 0.8334, 0.6704, 0.001], ["Si", 0.8365, 0.1658, 0.001], ["C", 0.1688, 0.6676, 0.0132], ["C", 0.3347, 0.0006, 0.0125], ["C", 0.1709, 0.1701, 0.0131], ["C", 0.3325, 0.5002, 0.0138], ["C", 0.5013, 0.8337, 0.0132], ["C", 0.5021, 0.3345, 0.0131], ["C", 0.6665, 0.6676, 0.0147], ["C", 0.8375, 0.0009, 0.0142], ["C", 0.6698, 0.1677, 0.0142], ["C", 0.8354, 0.5029, 0.0139], ["C", 0.0023, 0.8362, 0.0137], ["C", 0.0021, 0.3344, 0.0135], ["Si", 0.1671, 0.6669, 0.0558], ["Si", 0.3333, 0.9999, 0.0557], ["Si", 0.1675, 0.1674, 0.0558], ["Si", 0.3326, 0.4998, 0.0561], ["Si", 0.4998, 0.8331, 0.0558], ["Si", 0.4999, 0.3332, 0.0561], ["Si", 0.6664, 0.6667, 0.0566], ["Si", 0.8343, 1.0, 0.0563], ["Si", 0.6673, 0.1667, 0.0564], ["Si", 0.8337, 0.5005, 0.0562], ["Si", 0.0005, 0.8341, 0.0561], ["Si", 0.0007, 0.3336, 0.056], ["C", 0.1667, 0.5, 0.0703], ["C", 0.3333, 0.8333, 0.0703], ["C", 0.1667, 1.0, 0.0703], ["C", 0.3333, 0.3333, 0.0703], ["C", 0.5, 0.6667, 0.0703], ["C", 0.5, 0.1667, 0.0703], ["C", 0.6667, 0.5, 0.0703], ["C", 0.8333, 0.8333, 0.0703], ["C", 0.6667, 1.0, 0.0703], ["C", 0.8333, 0.3333, 0.0703], ["C", 0.0, 0.6667, 0.0703], ["C", 0.0, 0.1667, 0.0703], ["Si", 0.1667, 0.5, 0.1126], ["Si", 0.3333, 0.8333, 0.1126], ["Si", 0.1667, 1.0, 0.1126], ["Si", 0.3333, 0.3333, 0.1126], ["Si", 0.5, 0.6667, 0.1126], ["Si", 0.5, 0.1667, 0.1126], ["Si", 0.6667, 0.5, 0.1126], ["Si", 0.8333, 0.8333, 0.1126], ["Si", 0.6667, 1.0, 0.1126], ["Si", 0.8333, 0.3333, 0.1126], ["Si", 0.0, 0.6667, 0.1126], ["Si", 0.0, 0.1667, 0.1126], ["C", 0.1667, 0.6667, 0.1267], ["C", 0.3333, 0.0, 0.1267], ["C", 0.1667, 0.1667, 0.1267], ["C", 0.3333, 0.5, 0.1267], ["C", 0.5, 0.8333, 0.1267], ["C", 0.5, 0.3333, 0.1267], ["C", 0.6667, 0.6667, 0.1267], ["C", 0.8333, 0.0, 0.1267], ["C", 0.6667, 0.1667, 0.1267], ["C", 0.8333, 0.5, 0.1267], ["C", 0.0, 0.8333, 0.1267], ["C", 0.0, 0.3333, 0.1267], ["Si", 0.1667, 0.6667, 0.169], ["Si", 0.3333, 0.0, 0.169], ["Si", 0.1667, 0.1667, 0.169], ["Si", 0.3333, 0.5, 0.169], ["Si", 0.5, 0.8333, 0.169], ["Si", 0.5, 0.3333, 0.169], ["Si", 0.6667, 0.6667, 0.169], ["Si", 0.8333, 0.0, 0.169], ["Si", 0.6667, 0.1667, 0.169], ["Si", 0.8333, 0.5, 0.169], ["Si", 0.0, 0.8333, 0.169], ["Si", 0.0, 0.3333, 0.169], ["C", 1.0, 0.5, 0.1829], ["C", 0.1667, 0.8333, 0.1829], ["C", 0.0, 0.0, 0.1829], ["C", 0.1667, 0.3333, 0.1829], ["C", 0.3333, 0.6667, 0.1829], ["C", 0.3333, 0.1667, 0.1829], ["C", 0.5, 0.5, 0.1829], ["C", 0.6667, 0.8333, 0.1829], ["C", 0.5, 1.0, 0.1829], ["C", 0.6667, 0.3333, 0.1829], ["C", 0.8333, 0.6667, 0.1829], ["C", 0.8333, 0.1667, 0.1829], ["Si", 1.0, 0.5, 0.2253], ["Si", 0.1667, 0.8333, 0.2253], ["Si", 0.0, 0.0, 0.2253], ["Si", 0.1667, 0.3333, 0.2253], ["Si", 0.3333, 0.6667, 0.2253], ["Si", 0.3333, 0.1667, 0.2253], ["Si", 0.5, 0.5, 0.2253], ["Si", 0.6667, 0.8333, 0.2253], ["Si", 0.5, 1.0, 0.2253], ["Si", 0.6667, 0.3333, 0.2253], ["Si", 0.8333, 0.6667, 0.2253], ["Si", 0.8333, 0.1667, 0.2253], ["C", 0.1667, 0.6667, 0.2394], ["C", 0.3333, 0.0, 0.2394], ["C", 0.1667, 0.1667, 0.2394], ["C", 0.3333, 0.5, 0.2394], ["C", 0.5, 0.8333, 0.2394], ["C", 0.5, 0.3333, 0.2394], ["C", 0.6667, 0.6667, 0.2394], ["C", 0.8333, 0.0, 0.2394], ["C", 0.6667, 0.1667, 0.2394], ["C", 0.8333, 0.5, 0.2394], ["C", 0.0, 0.8333, 0.2394], ["C", 0.0, 0.3333, 0.2394], ["H", 0.1667, 0.6667, 0.2633], ["H", 0.3333, 0.0, 0.2633], ["H", 0.1667, 0.1667, 0.2633], ["H", 0.3333, 0.5, 0.2633], ["H", 0.5, 0.8333, 0.2633], ["H", 0.5, 0.3333, 0.2633], ["H", 0.6667, 0.6667, 0.2633], ["H", 0.8333, 0.0, 0.2633], ["H", 0.6667, 0.1667, 0.2633], ["H", 0.8333, 0.5, 0.2633], ["H", 0.0, 0.8333, 0.2633], ["H", 0.0, 0.3333, 0.2633], ["O", 0.9847, 0.4944, 0.6491], ["O", 0.4967, 0.6198, 0.8524], ["Hf", 0.952, 0.056, 0.7454], ["O", 0.602, 0.0251, 0.8992], ["Hf", 0.2115, 0.7737, 0.8709], ["O", 0.7299, 0.1445, 0.7073], ["O", 0.1932, 0.4832, 0.7881], ["Hf", 0.1135, 0.2713, 0.8032], ["O", 0.6835, 0.3553, 0.6509], ["O", 0.8809, 0.2641, 0.9134], ["Hf", 0.6712, 0.1489, 0.9351], ["O", 0.209, 0.8185, 0.7178], ["O", 0.4127, 0.412, 0.9046], ["O", 0.1562, 0.3329, 0.6479], ["Hf", 0.4047, 0.5972, 0.8086], ["O", 0.93, 0.6445, 0.6993], ["O", 0.7692, 0.7412, 0.8799], ["O", 0.1109, 0.2578, 0.7563], ["O", 0.6539, 0.4787, 0.8365], ["Er", 0.4536, 0.2842, 0.8117], ["Hf", 0.0118, 0.7421, 0.7396], ["O", 0.4207, 0.9121, 0.8531], ["O", 0.5589, 0.5577, 0.7894], ["O", 0.3207, 0.6969, 0.8974], ["Hf", 0.1059, 0.9646, 0.809], ["O", 0.2115, 0.6491, 0.837], ["Hf", 0.5257, 0.3671, 0.9378], ["O", 0.8548, 0.9798, 0.9129], ["O", 0.7889, 0.9668, 0.8532], ["Hf", 0.7046, 0.527, 0.6797], ["O", 0.1559, 0.8312, 0.9622], ["O", 0.3147, 0.6471, 0.6519], ["O", 0.4268, 0.6561, 0.7607], ["O", 0.1468, 0.3732, 0.897], ["Hf", 0.3761, 0.8036, 0.738], ["O", 0.5539, 0.1625, 0.8289], ["Hf", 0.6068, 0.5439, 0.874], ["O", 0.0848, 0.8623, 0.8521], ["O", 0.0635, 0.5834, 0.7525], ["Hf", 0.2456, 0.2762, 0.872], ["O", 0.5052, 0.5017, 0.6521], ["O", 0.1333, 0.1193, 0.9056], ["O", 0.0216, 0.0208, 0.962], ["Hf", 0.4714, 0.9684, 0.8026], ["O", 0.3407, 0.1709, 0.9605], ["Er", 0.6616, 0.9625, 0.6769], ["O", 0.5317, 0.7912, 0.7108], ["O", 0.9801, 0.1037, 0.7036], ["Hf", 0.1193, 0.655, 0.6805], ["O", 0.8378, 0.1573, 0.9638], ["Hf", 0.3451, 0.5669, 0.9248], ["O", 0.0025, 0.4208, 0.7002], ["Hf", 0.1096, 0.4266, 0.736], ["O", 0.9011, 0.5064, 0.8123], ["O", 0.818, 0.6571, 0.6482], ["O", 0.2655, 0.3828, 0.7027], ["Hf", 0.1527, 0.1874, 0.6742], ["O", 0.9918, 0.8285, 0.9147], ["O", 0.0245, 0.5837, 0.8882], ["Er", 0.5652, 0.8328, 0.8746], ["O", 0.8407, 0.7932, 0.8166], ["O", 0.4937, 0.5023, 0.9639], ["Hf", 0.6923, 0.2338, 0.744], ["O", 0.6536, 0.3294, 0.7826], ["O", 0.7901, 0.6464, 0.7549], ["O", 0.4084, 0.2424, 0.8618], ["O", 0.1591, 0.8042, 0.6507], ["O", 0.0338, 0.7606, 0.7886], ["Hf", 0.0046, 0.1846, 0.9327], ["Hf", 0.771, 0.2863, 0.8183], ["O", 0.7453, 0.8898, 0.7592], ["O", 0.2945, 0.3905, 0.8312], ["O", 0.0088, 0.02, 0.6493], ["O", 0.9776, 0.3114, 0.8331], ["O", 0.703, 0.5326, 0.9167], ["O", 0.0479, 0.9432, 0.7481], ["O", 0.5872, 0.5824, 0.7069], ["Hf", 0.9671, 0.3819, 0.8759], ["O", 0.996, 0.502, 0.9632], ["Er", 0.9389, 0.6076, 0.9319], ["O", 0.515, 0.0192, 0.7554], ["Hf", 0.7614, 0.7757, 0.9312], ["O", 0.2966, 0.969, 0.8988], ["O", 0.3106, 0.1729, 0.6519], ["Hf", 0.1838, 0.9872, 0.933], ["O", 0.7064, 0.3711, 0.7094], ["O", 0.6527, 0.8053, 0.6488], ["O", 0.8241, 0.1651, 0.6494], ["O", 0.3068, 0.0064, 0.8082], ["Hf", 0.6163, 0.6848, 0.7466], ["Hf", 0.1102, 0.6209, 0.7975], ["O", 0.537, 0.8154, 0.814], ["O", 0.7589, 0.2961, 0.8639], ["Hf", 0.5001, 0.1133, 0.8737], ["Hf", 0.7807, 0.5999, 0.7997], ["O", 0.6703, 0.3294, 0.9634], ["O", 0.0904, 0.1117, 0.8467], ["O", 0.2602, 0.6176, 0.7101], ["O", 0.9625, 0.0596, 0.7948], ["O", 0.3328, 0.654, 0.9623], ["O", 0.8876, 0.2907, 0.7575], ["O", 0.1612, 0.3317, 0.961], ["O", 0.5205, 0.0145, 0.9631], ["O", 0.8306, 0.68, 0.9642], ["Hf", 0.8216, 0.311, 0.6776], ["Hf", 0.9509, 0.9343, 0.8747], ["O", 0.7086, 0.0882, 0.801], ["O", 0.5562, 0.6925, 0.9132], ["O", 0.2365, 0.1814, 0.7952], ["O", 0.5165, 0.9953, 0.6513], ["Hf", 0.4038, 0.5724, 0.6842], ["Hf", 0.7598, 0.9292, 0.8096], ["O", 0.5566, 0.2296, 0.9127], ["O", 0.6834, 0.8363, 0.9643], ["O", 0.3082, 0.7872, 0.7818]]}, "definitions": "The barrier for holes is the channel's valence edge less the insulator's, and that for electrons is the insulator's conduction edge less the channel's. By our own rule, the glass's valence edge passes over one filled level for every 20 anions, which in oxides usually puts it 0.2 to 0.7 eV under the highest, and with nitrogen can put it further. Its conduction edge passes over up to as many empty levels that are spread over fewer than ten atoms.", "run_times": ["r²SCAN and HSE06 on the channel's crystal in our DFT code (8 atoms): 8 s on 16 vCPUs (Intel Xeon).", "melt, quench and vibrations of the glass with PET-MAD, 6 runs (103 atoms): 1,896 to 2,025 s each on 4 vCPUs (AMD EPYC).", "r²SCAN relaxation of the glass in our DFT code, 6 runs (103 atoms): 362 to 1,810 s each on 16 vCPUs (Intel Xeon).", "levels of the glass in our DFT code, once with HSE06 and twice with dielectric-dependent PBE0, 6 runs (103 atoms): 726 to 2,652 s each on 16 vCPUs (Intel Xeon).", "melt and quench of the insulator on the channel with PET-MAD, 10 runs (283 atoms): 1,172 to 6,024 s each on 16 vCPUs (AMD EPYC).", "r²SCAN relaxation of the stack in our DFT code, 10 runs (379 atoms): 247 to 1,017 s each on 16 vCPUs (Intel Xeon)."]}